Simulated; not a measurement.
{"formula": "Bi7Nb3O18", "space_group": "P1", "property": "point defect", "of": {"defect": "N on O's site", "site": ["O", "1a", 0.2405, 0.0745, 0.1568]}, "method": {"name": "HSE06 supercell at one k-point, with the atoms held where r²SCAN left them after a search in PBEsol, and corrected for its size", "program": "VASP 6.6.1, with our DFT code for the band gap and the permittivities, and pydefect 0.10.1 for the correction", "known_error": "Only two deep acceptors' levels were checked, which were 0.06 and 0.13 eV deeper than measured."}, "notes": ["Only the nearest neighbours are listed, so longer bonds may be left out.", "In such a compound of Bi and Nb, HSE06's gap may be too wide as well as too narrow, and the levels' depths err with it."], "caution": "Some of these results are doubtful; see the notes after them.", "values": {"host_band_gap_eV": 3.25, "stable_charges": null, "transition_levels": [{"charges": "+1/-1", "above_valence_band_eV": null, "below_conduction_band_eV": null}]}, "structure": {"cell": {"a": 6.668, "b": 7.623, "c": 16.656, "alpha": 103.24, "beta": 94.14, "gamma": 89.88}, "sites": [["Bi", "1a", 0, 0, 0], ["Bi", "1a", 0.0015, 0.4763, 0.9748], ["Bi", "1a", 0.1232, 0.5371, 0.6171], ["Bi", "1a", 0.1406, 0.034, 0.585], ["Bi", "1a", 0.2925, 0.9032, 0.7952], ["Bi", "1a", 0.3558, 0.3866, 0.7932], ["Bi", "1a", 0.4653, 0.7543, 0.0148], ["Bi", "1a", 0.4717, 0.2506, 0.0156], ["Bi", "1a", 0.6207, 0.8027, 0.6151], ["Bi", "1a", 0.6341, 0.2884, 0.5858], ["Bi", "1a", 0.6558, 0.0942, 0.1995], ["Bi", "1a", 0.7116, 0.5876, 0.1878], ["Bi", "1a", 0.9094, 0.7052, 0.4107], ["Bi", "1a", 0.9807, 0.2176, 0.4032], ["Nb", "1a", 0.1827, 0.8373, 0.1869], ["Nb", "1a", 0.1871, 0.3336, 0.1899], ["Nb", "1a", 0.4289, 0.4612, 0.4153], ["Nb", "1a", 0.4283, 0.9552, 0.409], ["Nb", "1a", 0.828, 0.6408, 0.7931], ["Nb", "1a", 0.832, 0.1337, 0.7889], ["O", "1a", 0.1171, 0.5028, 0.4337], ["O", "1a", 0.1224, 0.9274, 0.4429], ["O", "1a", 0.1278, 0.5774, 0.7581], ["O", "1a", 0.1327, 0.1736, 0.7752], ["O", "1a", 0.1322, 0.5953, 0.1989], ["O", "1a", 0.1592, 0.312, 0.0578], ["O", "1a", 0.1628, 0.7367, 0.0595], ["O", "1a", 0.2405, 0.0745, 0.1568], ["O", "1a", 0.2865, 0.8257, 0.6622], ["O", "1a", 0.3016, 0.9282, 0.2965], ["O", "1a", 0.3054, 0.9779, 0.9635], ["O", "1a", 0.3088, 0.3613, 0.2959], ["O", "1a", 0.3125, 0.4678, 0.9316], ["O", "1a", 0.3326, 0.3179, 0.644], ["O", "1a", 0.3511, 0.217, 0.4355], ["O", "1a", 0.4593, 0.9723, 0.5348], ["O", "1a", 0.4656, 0.6941, 0.39], ["O", "1a", 0.4696, 0.562, 0.5333], ["O", "1a", 0.4891, 0.3628, 0.1545], ["O", "1a", 0.4911, 0.7858, 0.1557], ["O", "1a", 0.5519, 0.0939, 0.8005], ["O", "1a", 0.5569, 0.6995, 0.7945], ["O", "1a", 0.6403, 0.0342, 0.0708], ["O", "1a", 0.6926, 1.0045, 0.3986], ["O", "1a", 0.6964, 0.3936, 0.3994], ["O", "1a", 0.7347, 0.5231, 0.0625], ["O", "1a", 0.7759, 0.1363, 0.6702], ["O", "1a", 0.7879, 0.5348, 0.6638], ["O", "1a", 0.8018, 0.4079, 0.8187], ["O", "1a", 0.8816, 0.7772, 0.5374], ["O", "1a", 0.8963, 0.8797, 0.7609], ["O", "1a", 0.9068, 0.1592, 0.9102], ["O", "1a", 0.9094, 0.8968, 0.1963], ["O", "1a", 0.9101, 0.2941, 0.2004], ["O", "1a", 0.9254, 0.7499, 0.9043], ["O", "1a", 0.9693, 0.2602, 0.5312]], "relaxed_in": "r²SCAN", "starting_structure": "a guess, made by putting other elements into another crystal's structure, and relaxing or resizing it with learned potentials"}, "ground_state": {"method": "r²SCAN", "program": "our DFT code", "energy_above_hull_meV_per_atom": 1, "magnetic_order": "none"}, "notes_on_the_results": {"notes": ["Charges from +1 to −1 were calculated, in a supercell of 112 atoms whose images lie 10.1 Å apart. There, at one mean-value k-point, away from Γ, VASP relaxed nine defect structures with PBEsol, and then, with r²SCAN, the best at each charge that the defect held. A relaxation stops, often at its first step in the second functional, once it is predicted to gain under 4 meV more in the first or 8 meV in the second, and that gain is counted. One that runs out of steps may have up to 50 meV left. The size correction (after Kumagai and Oba) uses a static permittivity of 44 to 188 by axis. Of three sites it is on the one that is lowest at a charge of −1, by 0.17 and 0.17 eV in PBEsol. Its other charges were started only there, and on another site its levels may differ. Of the 36 sites that O has, only three were calculated.", "VASP then ran HSE06 on two of the defect's structures and on the perfect cell, with the atoms held. Those are the states that were stable in r²SCAN or might become so, and the hybrid hasn't tested any other charge. The valence-band top is the perfect cell's highest level, moved by r²SCAN's step from its k-point to the true top, and the gap of 3.3 eV is HSE06's by our DFT code. These values leave out spin–orbit coupling, which hardly changes the ground state's gap.", "The study in r²SCAN has these doubts. At a charge of +1, but for the move of the valence-band top to HSE06's, holes are bound hardly more deeply than in the perfect crystal, if at all, and may lie on the host. So that charge isn't counted. Whether a charge more positive than 0 is stable isn't known, since that turns on an energy that this method can't give. The hybrid ran only on its structures, so a level beside a charge of +1 isn't settled here either.", "As the Fermi level rises through the gap, the defect's charge seems to go from +1 to −1. (+1/−1) isn't settled: at a charge of 0, the search for a trapped hole found only one that has at most a quarter of its orbital on any one atom, and whose depth this method can't give. Such a carrier can still be a small polaron that one atom shares with its neighbours. By r²SCAN or r²SCAN+rVV10, with the self-interaction taken out, most that we examined had over two thirds of their orbital on seven atoms. Whatever that state's energy, the charges +1 and −1 cross 0.73 eV above the valence-band top and 2.52 eV below the conduction-band bottom, so the acceptor level is at least that deep. The charge of +1 may not be stable at all, since the state at a charge of 0 may lie lower.", "Counting from the valence-band top, the study from r²SCAN's energies, in the same gap, has (+1/−1) unsettled at 0.80 eV. Not all of that study's levels are settled.", "At a charge of −1, it has 2 Nb at 1.95 Å, where O had 2 Nb at 1.96 to 2.03 Å. At a charge of +1, it has 2 Nb at 1.94 Å, where O had 2 Nb at 1.96 to 2.03 Å.", "The remaining notes are on the crystal's structure and ground state.", "Without spin–orbit coupling, a wide gap in r²SCAN of an oxide of Bi is typically within about 10% of the measured edge of absorption."]}, "run_times": {"this_property": ["Our DFT code, r²SCAN single point (56 atoms, 12 k-points): 19 s on 16 vCPUs (AMD EPYC).", "Our DFT code, HSE06 single point with band energies (56 atoms, 12 k-points, bands at 2 k-points): 11 min on 32 vCPUs (AMD EPYC).", "Our DFT code, r²SCAN single point with band energies (56 atoms, 32 k-points, bands at 4 k-points): 67 s on 16 vCPUs (Intel Xeon).", "Our DFT code, r²SCAN DFPT Γ-point phonons, permittivity and Born charges with their ground state (56 atoms, 24 k-points, further k-points of its own for the field's response): 92 min on 16 vCPUs (AMD EPYC).", "pydefect, finite-size charge corrections, 19 runs: 2 to 8 s each on 4 vCPUs, summing to 69 s.", "Its runs, timed or not, include those on the perfect crystal, and the semilocal search for the defect's structures."]}}